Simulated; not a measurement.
{"material": "amorphous SiO₂/largely crystalline HfO₂ with an oxide layer of 50% B and 50% Sc", "family": "dipole layers between amorphous silica and largely crystalline hafnia", "design": {"dopant": "B", "codopant": "Sc", "share": 50}, "added_cations_1e14_per_cm2": {"B": 3.63, "Sc": 3.63}, "method": "Learned potentials made this structure. NEP89 quenched the two films, and PET-MAD relaxed them, and then, with every mass set to 25 u, melted the middle of the stack at 5000 K, held it at 3200 K for 4.5 ps, cooled it to 1400 K in 9 ps and then to 100 K, and relaxed it. r²SCAN at 500 eV (PAW, Γ point, dipole correction) then relaxed it for up to 12 steps, towards 0.12 eV/Å. Atoms tagged 0 stayed where the potentials put them, and those tagged 2 moved as one body. The undoped stacks' and crystalline oxides' values were calculated beforehand in the DFT code, with the same PAW files. A threshold shift is the vacuum step of a blank, which is the same stack with a layer of HfO₂, less this stack's.", "check_against_measurements": "This method missed its check: for six elements, differences between mean shifts were 0.32 V off, where 0.25 was allowed and predicting no change gives 0.44. That supports a large change's direction, and not its size. The other quantities are unchecked. No measured shift was compared for B. Measured with Sc alone, in other stacks: −0.05 V for a whole film of its oxide, with fixed charge taken out (Adachi et al., ECS Transactions 11(4), 157, 2007).", "limits": "There is no silicon channel, gate metal or fixed charge, and the layer was put at the interface by hand. The potentials have no explicit long-range electrostatics. PET-MAD's energies favour large dipoles more than r²SCAN's do, so it probably exaggerates differences between layers. The slab's free faces can set its gap. The melt's height is fixed by an assumed volume for each oxide, which the added thickness mostly repeats.", "note": "This is one small glass. Its step scatters from glass to glass by 0.6 to 1.2 V, depending on the layer, so only the mean of many is a prediction. A state's shares are as the DFT code divides it among the atoms, and another division would give other shares.", "zero_of_the_shifts": "The blank only adds HfO₂ to HfO₂, which should shift nothing, yet its vacuum step lies 0.26 ± 0.05 V from that of the stack with no layer, for an unknown cause. So the zero of these shifts is unsure by about that much, and those from the blank were mostly more negative than the measured ones. This layer's mean shift is negative from the blank and positive from the stack with no layer, so the calculation doesn't show which way it moves a threshold.", "threshold_shift_of_all_cells_V": {"mean": -0.208, "standard_error": 0.075, "cells": 126, "mean_from_the_stack_with_no_layer": 0.061}, "r2SCAN": {"vacuum_step_hafnia_less_silica_eV": -1.544, "slab_gap_eV": 4.353, "highest_filled_state_shares": {"O": 0.95, "Si": 0.0, "Hf": 0.03, "Sc": 0.01, "B": 0.0}, "lowest_empty_state_shares": {"O": 0.39, "Si": 0.01, "Hf": 0.48, "Sc": 0.11, "B": 0.0}, "threshold_shift_V": -0.233, "largest_force_left_eV_per_angstrom": 0.085, "dopants": {"B": {"effective_coordination_number": 2.97, "oxygen_bond_angstrom": 1.369, "share_of_its_oxygens_on_Si": 0.27, "share_of_its_oxygens_on_Hf": 0.55}, "Sc": {"effective_coordination_number": 4.42, "oxygen_bond_angstrom": 2.059, "share_of_its_oxygens_on_Si": 0.47, "share_of_its_oxygens_on_Hf": 0.53}}, "Si_O_Si_bridges": 41, "oxygens_on_one_Si": 14, "O_O_bonds": 0}, "structure_from_the_learned_potentials": {"cell_angstrom": [10.5, 10.5, 29.0], "elements": "O O Si O Si Si Si O O O O Si O O O O O O O Si O Si O Si O Si Si O O Si O Si O O O O O Si O O Si O Si Si O O Si O O O O Si Si O O O Si O Si O O O O O O O O Si O Si Si O O O O O Hf O O Hf Hf Hf O O Hf O O O O O Hf O O Hf Hf Hf Hf O O O O O Hf O Hf O O O Hf O O O O O O O Hf Hf Hf Hf Hf O Hf Hf O O O O O O Hf O O Hf O O O Hf O O Hf O O O Sc Sc B O O O Sc B O O O O B O O B Sc O O O", "tags": "10101110010010010110101010010010010000111011101000000100111001110110001011212111111121122221121212111121122121122222111111212111111121111221111111111111111111111111", "positions_angstrom": [[3.541, 1.458, 10.06], [4.858, 1.587, 7.638], [4.972, 6.878, 9.572], [4.294, 5.002, 6.716], [6.209, 4.107, 11.926], [3.435, 2.534, 11.275], [3.618, 9.211, 13.79], [9.667, 4.363, 6.121], [8.791, 8.791, 8.264], [1.748, 9.07, 17.043], [9.619, 6.216, 7.784], [8.195, 3.984, 6.742], [3.972, 6.043, 10.574], [8.882, 0.385, 5.17], [7.023, 5.058, 6.385], [9.63, 4.651, 10.499], [2.601, 3.229, 5.905], [2.458, 3.804, 10.963], [8.273, 2.253, 10.607], [2.325, 1.642, 6.006], [9.636, 8.407, 14.309], [7.65, 1.052, 6.015], [2.17, 9.791, 13.396], [9.894, 7.629, 8.52], [6.887, 8.508, 18.073], [5.708, 5.776, 6.973], [1.197, 8.036, 6.245], [9.431, 6.448, 12.473], [0.794, 8.129, 7.842], [0.125, 5.529, 6.69], [5.853, 7.969, 10.46], [8.999, 10.402, 8.27], [2.305, 1.253, 7.609], [4.012, 2.026, 15.264], [0.942, 1.291, 5.263], [7.701, 0.554, 7.567], [5.988, 5.991, 8.561], [3.509, 1.893, 8.515], [7.164, 10.246, 11.416], [7.326, 8.046, 12.792], [2.755, 5.335, 11.417], [0.524, 9.231, 5.392], [6.308, 8.858, 11.799], [5.92, 9.456, 17.154], [6.705, 2.775, 15.144], [8.339, 3.732, 8.338], [8.637, 7.398, 13.526], [3.242, 3.494, 8.525], [4.696, 9.592, 7.081], [5.389, 7.23, 6.312], [7.774, 2.646, 5.962], [4.857, 0.524, 6.38], [4.173, 8.086, 6.989], [7.015, 4.46, 10.573], [3.883, 7.493, 8.483], [3.593, 0.827, 5.397], [8.353, 3.751, 9.98], [8.103, 6.402, 14.773], [10.197, 6.068, 11.1], [1.544, 5.079, 7.35], [6.196, 0.616, 5.482], [1.311, 6.053, 11.319], [4.863, 3.227, 11.601], [9.944, 7.313, 10.092], [0.556, 6.672, 5.624], [9.289, 0.164, 9.814], [2.788, 1.843, 12.581], [10.387, 0.167, 5.749], [2.803, 8.039, 6.128], [2.924, 4.26, 7.12], [8.56, 0.722, 11.152], [10.269, 0.291, 7.36], [5.1, 2.788, 20.536], [8.562, 1.273, 21.038], [6.118, 4.551, 22.007], [4.324, 10.297, 14.796], [1.843, 6.298, 22.984], [5.039, 6.304, 20.631], [3.216, 1.089, 19.122], [1.484, 6.312, 19.355], [6.6, 6.549, 17.134], [4.114, 1.388, 17.337], [10.06, 6.299, 18.607], [8.502, 7.892, 21.011], [9.528, 1.049, 22.761], [7.874, 2.686, 19.082], [0.485, 8.147, 19.824], [6.116, 1.051, 22.014], [8.314, 2.799, 23.108], [3.173, 8.049, 22.945], [7.006, 6.303, 21.389], [2.995, 8.082, 19.188], [9.952, 9.625, 18.039], [1.843, 9.795, 22.987], [4.079, 8.062, 21.071], [7.007, 2.8, 21.389], [1.638, 2.874, 19.224], [8.312, 6.293, 23.104], [7.531, 6.291, 19.216], [1.128, 2.713, 14.372], [0.619, 4.497, 19.935], [7.731, 4.696, 17.261], [9.53, 4.549, 22.749], [3.449, 7.857, 14.742], [0.564, 3.845, 15.997], [3.169, 1.047, 22.935], [0.092, 2.791, 22.045], [3.207, 5.238, 13.0], [7.006, 9.801, 21.392], [8.475, 4.521, 20.969], [2.584, 6.32, 21.128], [8.312, 9.795, 23.114], [0.091, 6.296, 22.048], [0.09, 9.795, 22.057], [6.116, 8.051, 22.016], [0.803, 4.544, 23.821], [4.122, 4.542, 21.105], [4.096, 1.034, 21.094], [7.2, 2.766, 16.994], [9.081, 4.617, 18.998], [3.756, 4.702, 17.198], [9.358, 2.749, 15.552], [9.528, 8.049, 22.757], [8.904, 8.02, 18.964], [3.171, 4.551, 22.933], [10.154, 5.586, 15.771], [5.199, 3.065, 17.579], [2.554, 9.844, 21.07], [6.147, 0.596, 17.041], [2.255, 6.253, 17.451], [3.454, 7.89, 16.985], [5.085, 9.801, 20.525], [0.803, 1.049, 23.831], [9.098, 0.921, 19.026], [10.425, 3.346, 17.896], [4.783, 6.465, 17.922], [0.579, 1.053, 19.431], [1.842, 2.796, 22.982], [0.802, 8.043, 23.829], [4.323, 9.689, 17.564], [1.529, 9.63, 19.095], [3.145, 4.516, 19.219], [8.638, 1.157, 17.008], [2.604, 2.747, 21.107], [10.356, 9.069, 16.054], [2.923, 3.372, 14.024], [9.086, 6.416, 15.78], [5.645, 1.372, 13.609], [2.475, 2.803, 17.345], [2.524, 4.57, 15.576], [4.705, 6.255, 14.021], [9.473, 1.453, 15.918], [5.892, 5.44, 12.747], [8.822, 7.407, 16.744], [5.691, 8.22, 16.06], [5.186, 5.434, 15.757], [4.677, 1.075, 14.514], [7.094, 3.101, 12.856], [9.655, 0.726, 12.342], [6.519, 2.425, 13.87], [0.855, 0.857, 13.378], [8.012, 9.894, 19.647], [4.835, 8.898, 12.657], [10.301, 0.502, 15.368]]}, "structure_after_r2SCAN": {"cell_angstrom": [10.5, 10.5, 29.0], "elements": "O O Si O Si Si Si O O O O Si O O O O O O O Si O Si O Si O Si Si O O Si O Si O O O O O Si O O Si O Si Si O O Si O O O O Si Si O O O Si O Si O O O O O O O O Si O Si Si O O O O O Hf O O Hf Hf Hf O O Hf O O O O O Hf O O Hf Hf Hf Hf O O O O O Hf O Hf O O O Hf O O O O O O O Hf Hf Hf Hf Hf O Hf Hf O O O O O O Hf O O Hf O O O Hf O O Hf O O O Sc Sc B O O O Sc B O O O O B O O B Sc O O O", "tags": "10101110010010010110101010010010010000111011101000000100111001110110001011212111111121122221121212111121122121122222111111212111111121111221111111111111111111111111", "positions_angstrom": [[3.587, 1.448, 10.049], [4.858, 1.587, 7.638], [4.977, 6.874, 9.554], [4.294, 5.002, 6.716], [6.24, 4.103, 11.889], [3.475, 2.494, 11.278], [3.606, 9.237, 13.735], [9.667, 4.363, 6.121], [8.791, 8.791, 8.264], [1.838, 9.125, 16.918], [9.619, 6.216, 7.784], [8.195, 3.984, 6.742], [3.981, 6.003, 10.516], [8.882, 0.385, 5.17], [7.023, 5.058, 6.385], [9.628, 4.626, 10.487], [2.601, 3.229, 5.905], [2.48, 3.77, 11.04], [8.283, 2.229, 10.565], [2.325, 1.642, 6.006], [9.682, 8.413, 14.206], [7.65, 1.052, 6.015], [2.151, 9.756, 13.305], [9.894, 7.629, 8.52], [6.99, 8.55, 17.882], [5.708, 5.776, 6.973], [1.197, 8.036, 6.245], [9.452, 6.398, 12.456], [0.794, 8.129, 7.842], [0.125, 5.529, 6.69], [5.845, 7.962, 10.452], [8.999, 10.402, 8.27], [2.305, 1.253, 7.609], [4.094, 2.144, 15.089], [0.942, 1.291, 5.263], [7.701, 0.554, 7.567], [5.988, 5.991, 8.561], [3.509, 1.893, 8.515], [7.188, 10.228, 11.39], [7.341, 8.014, 12.759], [2.768, 5.342, 11.383], [0.524, 9.231, 5.392], [6.332, 8.848, 11.775], [5.995, 9.495, 16.984], [6.772, 2.763, 15.038], [8.339, 3.732, 8.338], [8.671, 7.387, 13.478], [3.242, 3.494, 8.525], [4.696, 9.592, 7.081], [5.389, 7.23, 6.312], [7.774, 2.646, 5.962], [4.857, 0.524, 6.38], [4.173, 8.086, 6.989], [6.996, 4.424, 10.507], [3.883, 7.493, 8.483], [3.593, 0.827, 5.397], [8.355, 3.73, 9.963], [8.161, 6.42, 14.761], [10.198, 6.044, 11.067], [1.544, 5.079, 7.35], [6.196, 0.616, 5.482], [1.317, 6.026, 11.229], [4.869, 3.23, 11.644], [9.924, 7.308, 10.09], [0.556, 6.672, 5.624], [9.321, 0.153, 9.808], [2.863, 1.764, 12.567], [10.387, 0.167, 5.749], [2.803, 8.039, 6.128], [2.924, 4.26, 7.12], [8.576, 0.714, 11.132], [10.269, 0.291, 7.36], [5.216, 2.84, 20.383], [8.681, 1.305, 20.881], [6.233, 4.602, 21.841], [4.251, 10.39, 14.714], [1.958, 6.348, 22.818], [5.155, 6.354, 20.47], [3.33, 1.148, 18.962], [1.581, 6.357, 19.225], [6.689, 6.6, 16.973], [4.152, 1.395, 17.138], [10.149, 6.346, 18.523], [8.605, 7.963, 20.854], [9.643, 1.1, 22.596], [7.922, 2.728, 18.97], [0.59, 8.206, 19.685], [6.231, 1.102, 21.848], [8.429, 2.849, 22.942], [3.288, 8.1, 22.779], [7.121, 6.354, 21.223], [3.094, 8.112, 19.045], [10.051, 9.695, 17.898], [1.958, 9.846, 22.821], [4.2, 8.111, 20.914], [7.122, 2.851, 21.223], [1.739, 2.898, 19.088], [8.427, 6.344, 22.938], [7.627, 6.355, 19.064], [1.184, 2.738, 14.246], [0.729, 4.532, 19.777], [7.788, 4.738, 17.132], [9.645, 4.6, 22.583], [3.464, 7.899, 14.693], [0.647, 3.817, 15.898], [3.284, 1.098, 22.769], [0.207, 2.842, 21.88], [3.243, 5.36, 12.949], [7.122, 9.852, 21.226], [8.589, 4.583, 20.808], [2.704, 6.358, 20.974], [8.427, 9.846, 22.949], [0.206, 6.347, 21.882], [0.205, 9.846, 21.891], [6.231, 8.102, 21.85], [0.918, 4.595, 23.656], [4.237, 4.59, 20.942], [4.217, 1.086, 20.933], [7.242, 2.804, 16.882], [9.166, 4.667, 18.846], [3.845, 4.73, 17.034], [9.423, 2.776, 15.431], [9.644, 8.1, 22.592], [9.005, 8.086, 18.813], [3.286, 4.602, 22.768], [10.242, 5.573, 15.694], [5.232, 3.076, 17.415], [2.676, 9.891, 20.908], [6.19, 0.633, 16.86], [2.332, 6.284, 17.326], [3.524, 7.919, 16.878], [5.202, 9.849, 20.363], [0.918, 1.1, 23.665], [9.209, 0.978, 18.874], [10.463, 3.306, 17.796], [4.882, 6.486, 17.764], [0.685, 1.083, 19.329], [1.957, 2.847, 22.816], [0.917, 8.094, 23.663], [4.414, 9.7, 17.444], [1.632, 9.683, 18.969], [3.257, 4.528, 19.054], [8.674, 1.18, 16.872], [2.723, 2.794, 20.953], [10.452, 9.095, 15.94], [2.957, 3.452, 13.878], [9.212, 6.432, 15.715], [5.728, 1.33, 13.516], [2.485, 2.794, 17.171], [2.573, 4.588, 15.456], [4.794, 6.373, 13.9], [9.515, 1.478, 15.791], [5.955, 5.454, 12.676], [9.007, 7.463, 16.646], [5.781, 8.267, 15.875], [5.229, 5.482, 15.597], [4.697, 1.134, 14.371], [7.158, 3.089, 12.767], [9.661, 0.74, 12.324], [6.584, 2.398, 13.774], [0.893, 0.877, 13.306], [8.092, 9.96, 19.469], [4.866, 8.879, 12.656], [10.361, 0.531, 15.259]]}, "run_times": ["melt and quench of 2 cells with the learned potential PET-MAD, 64 runs (164 atoms): 2,344 to 6,112 s each on 4 vCPUs (AMD EPYC, Intel Xeon).", "r²SCAN relaxation, 128 runs (164 atoms): 100 to 1,274 s each on 16 vCPUs (AMD EPYC, Intel Xeon).", "HSE06 single point, 4 runs (164 atoms): 484 to 896 s each on 16 vCPUs (AMD EPYC, Intel Xeon)."]}